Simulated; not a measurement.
{"series": "Guests put into the same voids of amorphous W₂C, in which only the guest changes", "guest": "Rh", "host": "amorphous W₂C", "what": "One extra Rh atom, put in turn into each cell's roomiest void and the roomiest that lies 4.5 Å or more from that, and the lowest way that was found out of the place in which it comes to rest. That can be the site of a host atom, which it has pushed away. These are single hops, often uphill or with neighbours moving too, and not a path across the film.", "method": "Plane-wave PAW DFT in our DFT code, in neutral cells at the host's own lattice, with a Gaussian smearing of 0.1 eV and no vibrational terms. r²SCAN relaxed the atoms to about 0.025 eV/Å, and ran climbing-image elastic bands to 0.06, at the one k-point (¼, ¼, ¼) and without the program's default test that a top has only one unstable direction. Its energies are single points with a search for lower electronic states, on a shifted 2×2×2 mesh, with a smooth cutoff centred on 510 eV, and are extrapolated to no smearing. PBEsol and RPBE have the same structures, scaled to the host's volume in that functional, with no relaxation or search of their own, so a very low barrier can come out negative. They start from r²SCAN's state, or for a foreign guest from V to Ni afresh, with a moment on it.", "search": "The learned potential PET-MAD-S 1.6 let the guest fall, up to six times, to any lower state that it found within 2 Å or behind a barrier under 0.3 eV. It then pulled it in up to 16 directions until it rested in a well 2 Å or more away, and relaxed up to six of those paths. r²SCAN ran up to four of the lowest. From r²SCAN's start, another learned potential then made bands to up to 32 points around the guest, and r²SCAN ran up to three of the lowest. Where r²SCAN met a lower start, both searches proposed again from there, for up to six rounds in all. r²SCAN's lowest band from the last start that moves the guest 1.8 Å or more is given, with any that ends in a well preferred. In 2 of the voids a like guest's result pointed to a much lower path or site, so its path, or its whole structure with this guest in its place, was tried too, with more rounds from any lower start. ", "definitions": "The solution energy is the cell's with the guest, less the host's and that of an atom of the guest's element. Where the host relaxed to a lower state once the guest was taken out, that state is the reference (host_settled_by_eV). The barrier is the path's top over its start, and the top over the element is the sum of those two. Any settling of the glass along the path counts in its top and end. An element's reference is its crystal, relaxed in each functional: face-centred cubic Rh. A rate is (kT/h) exp(−barrier/kT), with that prefactor assumed, for a guest that is already at the start. It ignores the hop back, and so is no rate of diffusion. Neighbours lie within 0.45 Å of the sum of the two covalent radii. Charges and volumes are Bader's, and are null where the program warned of unstable basins at or beside the guest, and for Be, whose charges proved erratic. Moments are Hirshfeld's, and in a host that is otherwise no magnet a small one on the cell alone may be an artefact. atoms_near lists those within 3.6 Å of the guest, by their x, y and z from it in Å. band is at the one k-point, and gives each image's distance of the guest from its start in Å, and its energy in eV. Of the other bands, an unfinished one was usually stopped as too high, so its top is no saddle, and one to no well ends under 0.05 eV below its top. band's_warnings are the program's own codes. estimated_change_at_a_relaxed_volume_eV comes from the pressures and the bulk modulus, and isn't included in any value.", "lab_check": "This missed its check. It rests on three loose measurements of Cu's activation energy, with a mark of 25% on average. The last probably includes the energy of solution, and our mean top over the element is 58% under it. We found no value that we could use for amorphous Ta–N, Ta–Si–N, Ti–Si–N, W–N or a carbide. In 32 scored cases in metallic glasses the same barrier was on average 53% off, and too low in all. So these single hops' barriers and rates shouldn't be taken for those of long-range diffusion. No solution energy was checked.", "known_errors": "Sites differ, so in nitrides and carbides a case's mean solution energy has a standard error of about 0.24 eV (34% of its typical size), and its mean barrier one of 0.23 eV (18%). In other hosts those are 0.16 eV (26%) and 0.18 eV (16%). A missed path leaves a barrier too high, and a missed site leaves a solution energy too high and usually its barrier too low. A settling of the glass that no run exposed counts as binding, and leaves a solution energy too low. The later rounds of the search lowered the first round's top by over 0.1 eV in 161 of 791 voids. In 5% of hops the motion across the top is chiefly the host's, so the barrier of the guest's own step may differ. In 15 cases, a search twice as hard from another seed moved 90 solution energies by a mean of 0.24 eV (31% of their mean size): 22 down and 14 up by over 0.1 eV, and at worst by 2.0. It moved 88 barriers by a mean of 0.29 eV (22% of their mean size): 22 down and 24 up by over 0.1 eV, and at worst by 2.5. It moved those 15 cases' mean barriers by a mean of 0.16 eV (12% of their mean size). Going from the one k-point to the mesh moved 1309 barriers of voids and vacancies by a mean of 0.05 eV (5% of their mean size), and a 3×3×3 mesh then moved 16 voids' barriers by a mean of 0.02 eV (1% of their mean size). VASP's r²SCAN, on the same structures, differed from 23 barriers by a mean of 0.005 eV (0.5% of their mean size). The test of a top's order left 13 voids' barriers unchanged, 12 of them in metallic glasses. Three more, in trial cells of nitrides, gave no comparison, as the repeat found a lower start. No larger cell was tried.", "the_host": {"cells": "3 periodic cells with no surface, chosen from four or five for a low energy and no strong Bragg peak, though so small a cell can be partly ordered or demixed. Learned potentials quenched them from the melt (NEP89, under 1 GPa, at about 200 and 800 K/ps). The learned PET-MAD-S 1.6 annealed each briefly and kept whichever of 510 or more local disturbances, swaps of unlike atoms among them, lowered it, and r²SCAN relaxed it to about zero stress. Such a glass can still settle further, and a deposited film can be more porous, less pure or crystalline.", "atoms_in_a_cell": {"C": 36, "W": 72}, "in_r²SCAN_without_spin": {"density_g_cm3": 16.52, "one_cell's_rough_bulk_modulus_GPa": 310, "states_at_the_Fermi_level_per_eV_and_atom": 0.44, "mean_Bader_charges_e": {"C": -1.6, "W": 0.8}}}, "over_the_voids": {"solution_energy_eV": {"count": 6, "mean": {"r²SCAN": 0.32, "PBEsol": 0.17, "RPBE": 0.3}, "r²SCAN's_range": [-0.41], "r²SCAN's_standard_error": 0.32, "methods'_agreement_beyond_0.05_eV": {"on_each_member's_sign": {"agree": 6, "disagree": 0}, "on_each_pair's_order": {"agree": 14, "disagree": 0, "too_close_to_tell": 1}}}, "barrier_eV": {"count": 6, "mean": {"r²SCAN": 2.14, "PBEsol": 2.16, "RPBE": 2.05}, "r²SCAN's_standard_error": 0.27, "methods'_agreement_beyond_0.05_eV": {"on_each_member's_sign": {"agree": 6, "disagree": 0}, "on_each_pair's_order": {"agree": 13, "disagree": 1, "too_close_to_tell": 1}}}, "top_over_the_element_eV": {"count": 6, "mean": {"r²SCAN": 2.46, "PBEsol": 2.33, "RPBE": 2.35}, "r²SCAN's_range": [1.9, 3.26], "r²SCAN's_standard_error": 0.2, "methods'_agreement_beyond_0.05_eV": {"on_each_member's_sign": {"agree": 6, "disagree": 0}, "on_each_pair's_order": {"agree": 11, "disagree": 1, "too_close_to_tell": 3}}}}, "voids": [{"cell": 1, "doubts": ["Some of these results are doubtful; see the notes after them."], "solution_energy_eV": {"r²SCAN": 0.85, "PBEsol": 0.66, "RPBE": 0.83}, "barrier_eV": {"r²SCAN": 1.71, "PBEsol": 1.83, "RPBE": 1.64}, "top_over_the_element_eV": {"r²SCAN": 2.56, "PBEsol": 2.48, "RPBE": 2.48}, "end_over_start_eV": {"r²SCAN": 1.15, "PBEsol": 1.12, "RPBE": 1.08}, "log10_of_the_hop's_rate_per_s": {"100 °C": {"r²SCAN": -10.2, "PBEsol": -11.8, "RPBE": -9.3, "spread": 2.5}, "400 °C": {"r²SCAN": 0.4, "PBEsol": -0.5, "RPBE": 0.9, "spread": 1.4}}, "host_settled_by_eV": {"r²SCAN": 0.57}, "in_r²SCAN": {"start's_distance_from_the_void_Å": 0.3, "at_the_start": {"neighbours": {"C": {"count": 2, "shortest_Å": 2.16, "mean_Å": 2.16}, "W": {"count": 10, "shortest_Å": 2.49, "mean_Å": 2.81}}, "charge_e": -0.46, "volume_Å³": 14.3, "moment_μB": 0.0, "atoms_near": "C -1.97 0.16 -0.88; C 1.88 -1.07 -0.05; W -0.39 0.15 -2.46; W 0.96 -1.60 1.79; W -1.54 2.11 -0.04; W 2.39 0.77 0.78; C 1.22 2.36 0.18; W -2.02 -1.73 0.01; W -1.59 -0.27 2.19; W 0.39 2.04 2.05; W 0.96 -2.62 -1.10; C 1.60 0.25 2.66; W 1.37 2.11 -1.86; C -1.68 1.83 2.11; C -1.00 -2.43 1.96; W 2.64 -0.53 -1.94"}, "host_atoms_displaced_over_1_Å_at_the_start": {"C": 1}, "rise_in_the_cell's_pressure_on_insertion_GPa": 2.31, "estimated_change_at_a_relaxed_volume_eV": {"solution_energy": -0.07, "barrier": -0.06}, "at_the_top": {"neighbours": {"C": {"count": 1, "shortest_Å": 2.27, "mean_Å": 2.27}, "W": {"count": 9, "shortest_Å": 2.42, "mean_Å": 2.8}}, "charge_e": -0.8, "volume_Å³": 16.1, "moment_μB": 0.0}, "moving_most_across_the_top": "the guest", "at_the_end": {"neighbours": {"C": {"count": 2, "shortest_Å": 2.24, "mean_Å": 2.42}, "W": {"count": 10, "shortest_Å": 2.47, "mean_Å": 2.9}}, "charge_e": -0.54, "volume_Å³": 16.0, "moment_μB": 0.0}, "jump_Å": 2.38, "neighbours_left_behind": 5, "other_atoms_that_moved_over_1_Å": ["W 1.7", "C 1.5", "C 1.2"], "band": [[0.0, 0.0], [0.2, 0.05], [0.3, 0.28], [0.4, 0.55], [0.4, 0.41], [0.7, 0.93], [1.5, 1.67], [1.9, 1.59], [2.2, 1.35], [2.3, 1.17], [2.4, 1.12]], "other_bands'_tops_eV": ["1.89 (unfinished)", "1.90 (unfinished)", "2.46 (unfinished)", "2.47 (unfinished)", "2.48 (unfinished)", "2.88 (unfinished)"], "proposed_paths_that_gave_no_band": 1, "moved_with_spin": false, "rise_in_the_cell's_pressure_from_start_to_top_GPa": 0.76}, "notes_on_the_results": {"doubts": ["The host settled by 0.6 eV around this guest, so its cell is no longer quite the one that other guests met."]}}, {"cell": 1, "doubts": ["Some of these results are doubtful; see the notes after them."], "solution_energy_eV": {"PBEsol": 1.13, "RPBE": 1.32}, "barrier_eV": {"PBEsol": 1.19, "RPBE": 1.03}, "top_over_the_element_eV": {"PBEsol": 2.32, "RPBE": 2.35}, "end_over_start_eV": {"PBEsol": 0.96, "RPBE": 0.63}, "log10_of_the_hop's_rate_per_s": {"100 °C": {"r²SCAN": -1.5, "PBEsol": -3.2, "RPBE": -1.1, "spread": 2.1}, "400 °C": {"r²SCAN": 5.2, "PBEsol": 4.2, "RPBE": 5.4, "spread": 1.2}}, "host_settled_by_eV": {"r²SCAN": 0.71}, "in_r²SCAN": {"start's_distance_from_the_void_Å": 0.9, "at_the_start": {"neighbours": {"C": {"count": 2, "shortest_Å": 2.12, "mean_Å": 2.16}, "W": {"count": 10, "shortest_Å": 2.48, "mean_Å": 2.77}}, "charge_e": -0.6, "volume_Å³": 14.9, "moment_μB": 0.0}, "host_atoms_displaced_over_1_Å_at_the_start": {}, "rise_in_the_cell's_pressure_on_insertion_GPa": 2.17, "estimated_change_at_a_relaxed_volume_eV": {"solution_energy": -0.08, "barrier": -0.08}, "at_the_top": {"neighbours": {"C": {"count": 2, "shortest_Å": 2.07, "mean_Å": 2.19}, "W": {"count": 8, "shortest_Å": 2.58, "mean_Å": 2.72}}, "charge_e": -0.37, "volume_Å³": 14.9, "moment_μB": 0.0}, "moving_most_across_the_top": "W, 2.7 Å from the guest", "at_the_end": {"neighbours": {"C": {"count": 3, "shortest_Å": 2.06, "mean_Å": 2.15}, "W": {"count": 9, "shortest_Å": 2.66, "mean_Å": 2.91}}, "charge_e": -0.04, "volume_Å³": 14.8, "moment_μB": 0.0}, "jump_Å": 2.58, "neighbours_left_behind": 7, "other_atoms_that_moved_over_1_Å": ["W 2.4", "C 1.0", "W 1.0"], "band": [[0.0, 0.0], [0.1, 0.23], [0.1, 0.31], [0.5, 0.76], [0.9, 1.0], [1.2, 0.9], [1.4, 1.15], [1.5, 1.01], [1.6, 0.92], [2.0, 0.82], [2.6, 0.8]], "other_bands'_tops_eV": ["1.15", "1.57 (unfinished)", "1.77 (unfinished)", "3.63 (unfinished)"], "moved_with_spin": false, "rise_in_the_cell's_pressure_from_start_to_top_GPa": 1.01}, "notes_on_the_results": {"doubts": ["The host settled by 0.7 eV around this guest, so its cell is no longer quite the one that other guests met."]}}, {"cell": 2, "doubts": ["Some of these results are doubtful; see the notes after them."], "solution_energy_eV": {"r²SCAN": -0.27, "PBEsol": -0.28, "RPBE": -0.14}, "barrier_eV": {"PBEsol": 2.72, "RPBE": 2.64}, "top_over_the_element_eV": {"PBEsol": 2.44}, "end_over_start_eV": {"PBEsol": 2.69, "RPBE": 2.58}, "log10_of_the_hop's_rate_per_s": {"100 °C": {"r²SCAN": -25.2, "PBEsol": -23.8, "RPBE": -22.8, "spread": 2.4}, "400 °C": {"r²SCAN": -8.0, "PBEsol": -7.2, "RPBE": -6.6, "spread": 1.4}}, "in_r²SCAN": {"start's_distance_from_the_void_Å": 1.7, "at_the_start": {"neighbours": {"C": {"count": 2, "shortest_Å": 2.06, "mean_Å": 2.09}, "W": {"count": 9, "shortest_Å": 2.5, "mean_Å": 2.81}}, "charge_e": -0.23, "volume_Å³": 14.5, "moment_μB": 0.0}, "host_atoms_displaced_over_1_Å_at_the_start": {"C": 5, "W": 1}, "rise_in_the_cell's_pressure_on_insertion_GPa": 2.53, "estimated_change_at_a_relaxed_volume_eV": {"solution_energy": -0.08, "barrier": -0.06}, "at_the_top": {"neighbours": {"C": {"count": 2, "shortest_Å": 2.1, "mean_Å": 2.1}, "W": {"count": 9, "shortest_Å": 2.5, "mean_Å": 2.85}}, "charge_e": -0.39, "volume_Å³": 15.2, "moment_μB": 0.0, "atoms_near": "C 0.86 -1.02 -1.62; C -1.07 1.79 0.31; W -1.36 -0.69 -1.98; W 1.02 2.27 0.50; W -1.35 -1.97 0.97; W 0.80 -0.75 2.47; W 2.62 -0.13 -0.74; W -1.53 1.17 2.15; C 1.94 1.81 -1.34; W -0.57 2.59 -1.49; C 0.41 -2.68 1.83; W -2.96 1.39 -0.45; W 1.13 0.70 -3.14; C -2.12 -2.52 -0.95; C 2.80 -1.41 1.52; W 2.89 0.77 1.90"}, "moving_most_across_the_top": "C, 7.2 Å from the guest", "at_the_end": {"neighbours": {"C": {"count": 2, "shortest_Å": 2.1, "mean_Å": 2.1}, "W": {"count": 9, "shortest_Å": 2.5, "mean_Å": 2.85}}, "charge_e": -0.4, "volume_Å³": 15.2, "moment_μB": 0.0}, "jump_Å": 2.2, "neighbours_left_behind": 5, "other_atoms_that_moved_over_1_Å": ["W 1.8", "C 1.2"], "band": [[0.0, 0.0], [0.2, 0.22], [0.6, 0.77], [0.6, 0.44], [0.7, 0.44], [0.7, 0.64], [1.0, 1.45], [1.7, 2.29], [2.1, 2.56], [2.2, 2.89], [2.2, 2.84]], "other_bands'_tops_eV": ["3.44 (unfinished)", "3.55 (unfinished)", "3.63 (unfinished)", "3.90 (unfinished)", "3.94 (unfinished)"], "moved_with_spin": false, "rise_in_the_cell's_pressure_from_start_to_top_GPa": 0.74}, "notes_on_the_results": {"doubts": ["The motion across the top is chiefly that of other atoms, so the barrier of the hopping atom's own step may differ."]}}, {"cell": 2, "solution_energy_eV": {"r²SCAN": -0.41, "PBEsol": -0.54, "RPBE": -0.33}, "barrier_eV": {"r²SCAN": 2.39, "PBEsol": 2.28, "RPBE": 2.29}, "top_over_the_element_eV": {"r²SCAN": 1.98, "PBEsol": 1.74, "RPBE": 1.95}, "end_over_start_eV": {"r²SCAN": 1.81, "PBEsol": 1.81, "RPBE": 1.76}, "log10_of_the_hop's_rate_per_s": {"100 °C": {"r²SCAN": -19.3, "PBEsol": -17.9, "RPBE": -18.0, "spread": 1.4}, "400 °C": {"r²SCAN": -4.7, "PBEsol": -3.9, "RPBE": -4.0, "spread": 0.8}}, "in_r²SCAN": {"start's_distance_from_the_void_Å": 0.6, "at_the_start": {"neighbours": {"C": {"count": 2, "shortest_Å": 2.06, "mean_Å": 2.12}, "W": {"count": 8, "shortest_Å": 2.59, "mean_Å": 2.7}}, "charge_e": -0.44, "volume_Å³": 14.6, "moment_μB": 0.0, "atoms_near": "C 0.14 -1.78 1.03; C 0.87 1.67 -1.10; W -0.01 -2.26 -1.27; W -1.60 0.92 1.82; W -0.12 0.37 -2.59; W 2.06 -0.90 1.41; W -1.55 2.04 -0.82; W 1.19 2.00 1.35; W -1.92 -1.97 0.71; W 2.46 -0.03 -1.59; C 2.85 0.80 0.51; C -0.89 2.78 1.17; C -2.26 0.48 -2.24; C -3.18 -0.46 1.35"}, "host_atoms_displaced_over_1_Å_at_the_start": {"C": 2}, "rise_in_the_cell's_pressure_on_insertion_GPa": 2.25, "estimated_change_at_a_relaxed_volume_eV": {"solution_energy": -0.07, "barrier": -0.01}, "at_the_top": {"neighbours": {"C": {"count": 4, "shortest_Å": 2.11, "mean_Å": 2.25}, "W": {"count": 9, "shortest_Å": 2.68, "mean_Å": 2.94}}, "charge_e": -0.03, "volume_Å³": 14.6, "moment_μB": 0.0, "atoms_near": "C -1.90 0.85 0.30; C 0.11 0.04 -2.12; C 1.97 -0.93 -0.34; C 1.22 2.27 -0.23; W -2.19 -1.26 0.89; W 2.13 0.85 -1.50; W 1.59 1.47 1.69; W 1.03 -2.56 0.53; W -1.23 1.25 2.25; W -2.41 0.25 -1.67; W -1.28 2.88 -0.16; C 0.49 0.39 3.11; W -0.31 -1.55 2.80; W 1.56 -1.71 -2.37; C -1.03 -3.15 0.38; W 3.45 -0.13 1.00"}, "moving_most_across_the_top": "W, 2.7 Å from the guest", "at_the_end": {"neighbours": {"C": {"count": 4, "shortest_Å": 2.14, "mean_Å": 2.26}, "W": {"count": 9, "shortest_Å": 2.67, "mean_Å": 2.93}}, "charge_e": -0.02, "volume_Å³": 14.7, "moment_μB": 0.0}, "jump_Å": 2.55, "neighbours_left_behind": 5, "other_atoms_that_moved_over_1_Å": ["W 2.8"], "band": [[0.0, 0.0], [0.1, 0.24], [0.4, 0.92], [0.9, 1.18], [1.3, 0.92], [1.4, 1.34], [1.8, 2.13], [2.2, 2.5], [2.5, 2.06], [2.5, 1.72], [2.5, 1.82]], "band's_warnings": ["neb_end_point"], "other_bands'_tops_eV": ["2.50", "2.85 (unfinished)", "3.11 (unfinished)", "3.18 (unfinished)", "3.22 (unfinished)", "3.92 (unfinished)"], "proposed_paths_that_gave_no_band": 1, "moved_with_spin": false, "rise_in_the_cell's_pressure_from_start_to_top_GPa": 0.1}}, {"cell": 3, "solution_energy_eV": {"r²SCAN": -0.36, "PBEsol": -0.53, "RPBE": -0.37}, "barrier_eV": {"r²SCAN": 2.26, "PBEsol": 2.33, "RPBE": 2.1}, "top_over_the_element_eV": {"r²SCAN": 1.9, "PBEsol": 1.8, "RPBE": 1.73}, "end_over_start_eV": {"r²SCAN": 1.71, "PBEsol": 1.95, "RPBE": 1.66}, "log10_of_the_hop's_rate_per_s": {"100 °C": {"r²SCAN": -17.7, "PBEsol": -18.6, "RPBE": -15.5, "spread": 3.1}, "400 °C": {"r²SCAN": -3.8, "PBEsol": -4.3, "RPBE": -2.6, "spread": 1.7}}, "in_r²SCAN": {"start's_distance_from_the_void_Å": 0.2, "at_the_start": {"neighbours": {"C": {"count": 2, "shortest_Å": 2.04, "mean_Å": 2.06}, "W": {"count": 9, "shortest_Å": 2.55, "mean_Å": 2.82}}, "charge_e": -0.42, "volume_Å³": 14.7, "moment_μB": 0.0, "atoms_near": "C 1.24 0.71 1.46; C 0.85 0.34 -1.88; W -2.08 0.40 1.41; W -1.36 0.81 -2.07; W 0.45 -1.76 -1.89; W 0.14 -1.16 2.37; W 2.45 -0.96 0.73; C -1.69 2.14 0.34; W -1.48 -2.37 0.42; W 0.06 2.47 1.42; W 1.10 2.40 -1.70; C -1.63 -2.19 -1.56; W 2.94 -0.01 -1.73; W 2.81 1.98 0.74"}, "host_atoms_displaced_over_1_Å_at_the_start": {}, "rise_in_the_cell's_pressure_on_insertion_GPa": 2.65, "estimated_change_at_a_relaxed_volume_eV": {"solution_energy": -0.1, "barrier": -0.11}, "at_the_top": {"neighbours": {"C": {"count": 2, "shortest_Å": 2.2, "mean_Å": 2.41}, "W": {"count": 10, "shortest_Å": 2.45, "mean_Å": 2.93}}, "charge_e": -0.43, "volume_Å³": 16.0, "moment_μB": 0.0}, "moving_most_across_the_top": "the guest", "at_the_end": {"neighbours": {"C": {"count": 1, "shortest_Å": 2.52, "mean_Å": 2.52}, "W": {"count": 9, "shortest_Å": 2.41, "mean_Å": 2.81}}, "charge_e": -0.61, "volume_Å³": 16.4, "moment_μB": 0.0}, "jump_Å": 2.77, "neighbours_left_behind": 7, "other_atoms_that_moved_over_1_Å": ["W 1.3", "C 1.1", "W 1.1"], "band": [[0.0, 0.0], [0.1, 0.98], [0.1, 0.44], [0.1, 0.47], [0.1, 0.64], [0.2, 1.19], [0.6, 1.37], [1.5, 2.27], [2.2, 1.98], [2.6, 1.89], [2.8, 1.75]], "other_bands'_tops_eV": ["2.93", "2.93", "2.82 (to no well)", "3.75 (unfinished)"], "moved_with_spin": false, "rise_in_the_cell's_pressure_from_start_to_top_GPa": 1.21}}, {"cell": 3, "took_the_site_of_a_host_atom": "W", "solution_energy_eV": {"r²SCAN": 0.64, "PBEsol": 0.59, "RPBE": 0.5}, "barrier_eV": {"r²SCAN": 2.62, "PBEsol": 2.63, "RPBE": 2.6}, "top_over_the_element_eV": {"r²SCAN": 3.26, "PBEsol": 3.22, "RPBE": 3.11}, "end_over_start_eV": {"r²SCAN": 1.62, "PBEsol": 1.58, "RPBE": 1.52}, "log10_of_the_hop's_rate_per_s": {"100 °C": {"r²SCAN": -22.5, "PBEsol": -22.6, "RPBE": -22.3, "spread": 0.3}, "400 °C": {"r²SCAN": -6.4, "PBEsol": -6.5, "RPBE": -6.3, "spread": 0.2}}, "in_r²SCAN": {"start's_distance_from_the_void_Å": 1.4, "at_the_start": {"neighbours": {"C": {"count": 2, "shortest_Å": 2.11, "mean_Å": 2.14}, "W": {"count": 10, "shortest_Å": 2.58, "mean_Å": 2.92}}, "charge_e": -0.39, "volume_Å³": 15.6, "moment_μB": 0.0, "atoms_near": "C -0.76 -1.95 -0.29; C 0.12 0.58 -2.08; W -0.60 2.40 0.72; W 1.37 -2.30 0.06; W -0.77 -1.89 1.80; W 1.90 -0.43 -1.91; W -1.80 1.23 -1.83; W 1.60 -0.16 2.42; W 1.16 2.28 -1.43; W -2.92 0.43 0.55; C 0.68 1.87 2.28; C 1.25 -2.24 2.17; W 2.25 2.31 1.04; W 3.38 -0.10 0.51; C -2.37 1.99 1.78"}, "host_atoms_displaced_over_1_Å_at_the_start": {"C": 5, "W": 2}, "rise_in_the_cell's_pressure_on_insertion_GPa": 3.67, "estimated_change_at_a_relaxed_volume_eV": {"solution_energy": -0.19, "barrier": -0.01}, "at_the_top": {"neighbours": {"C": {"count": 1, "shortest_Å": 2.38, "mean_Å": 2.38}, "W": {"count": 8, "shortest_Å": 2.64, "mean_Å": 2.82}}, "charge_e": -0.62, "volume_Å³": 18.3, "moment_μB": 0.0, "atoms_near": "C -0.07 1.91 1.42; W -1.29 2.29 -0.15; W 2.62 -0.21 -0.24; W 0.54 -2.37 -1.20; W -1.46 -2.22 0.71; W 1.68 2.20 0.28; W 0.53 -1.29 2.45; C 0.57 -2.72 0.81; C -0.58 0.46 -2.92; W 0.45 2.17 -2.13; W 1.25 -0.35 -2.85; C -1.74 -2.46 -1.37; W -1.85 1.64 2.49"}, "moving_most_across_the_top": "W, 2.8 Å from the guest", "at_the_end": {"neighbours": {"C": {"count": 2, "shortest_Å": 2.01, "mean_Å": 2.04}, "W": {"count": 9, "shortest_Å": 2.6, "mean_Å": 2.87}}, "charge_e": -0.31, "volume_Å³": 16.3, "moment_μB": 0.0}, "jump_Å": 2.52, "neighbours_left_behind": 7, "other_atoms_that_moved_over_1_Å": ["W 2.2", "C 1.1"], "band": [[0.0, 0.0], [0.1, 0.12], [0.1, 0.26], [0.6, 0.61], [0.9, 1.91], [1.1, 2.62], [1.4, 1.75], [0.8, 1.39], [0.7, 1.65], [1.6, 2.04], [2.5, 1.58]], "band's_warnings": ["neb_end_point"], "other_bands'_tops_eV": ["2.76 (unfinished)", "3.36 (unfinished)", "3.36 (unfinished)", "3.90 (unfinished)"], "moved_with_spin": false, "rise_in_the_cell's_pressure_from_start_to_top_GPa": 0.11}}], "run_times": ["a search for paths on the learned potential PET-MAD-S 1.6 (109 atoms): 7,223 s on 16 vCPUs (AMD EPYC).", "r²SCAN relaxations and elastic bands in our DFT code, for a guest in a void, 17 runs (109 atoms): 38 to 169 s each on one H200.", "searches for saddles and their ends with a learned potential, and not DFT, 8 runs (109 atoms): 27 to 122 s each on one shared H100.", "a search for paths on the learned potential PET-MAD-S 1.6, 5 runs (109 atoms): 2,733 to 2,961 s each on 4 vCPUs (AMD EPYC).", "searches for lower electronic states, and single points in r²SCAN, PBEsol and RPBE, in our DFT code, 10 runs (108 to 109 atoms): 27 to 113 s each on one H200.", "r²SCAN relaxations and elastic bands in our DFT code, for a guest in a void, 4 runs (109 atoms): 36 to 77 s each on one H100.", "searches for lower electronic states, and single points in r²SCAN, PBEsol and RPBE, in our DFT code, 2 runs (109 atoms): 101 to 104 s each on one H100.", "r²SCAN relaxation of an element's crystal in our DFT code (1 atoms): 9 s on 8 vCPUs (AMD EPYC).", "PBEsol relaxation of an element's crystal in our DFT code (1 atoms): 7 s on 8 vCPUs (AMD EPYC).", "RPBE relaxation of an element's crystal in our DFT code (1 atoms): 9 s on 8 vCPUs (AMD EPYC)."]}